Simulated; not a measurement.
{"formula": "Ag2CrCl6", "space_group": "P-1", "property": "plasma frequency and Fermi velocity", "method": {"name": "r²SCAN+U+rVV10 (U = 1 eV on Cr)", "program": "The DFT code and BoltzTraP2 26.3.1", "known_error": "In our tests on 28 metals, its plasma frequencies missed the measured ones by 13% in the median and were mostly too high, most of all in the magnets Fe and FeSn, at 1.7 and 2.6 times the measured."}, "notes": ["BoltzTraP2 interpolated the bands from 2091 irreducible k-points. The sums over the Fermi surface are at 300 K, without spin–orbit coupling. The plasma frequency is Drude's, unscreened. All electrons are taken to have one mean free path λ, which isn't calculated. Correlations that make electrons heavier are left out.", "These figures depend on the U, and this method can leave a real Mott insulator metallic.", "These are the figures of the magnetic order that is given, and can change much with that order.", "The remaining notes are on the crystal's structure and ground state.", "r²SCAN+U+rVV10 can choose the wrong magnetic order, or give one to a crystal that really has none."], "caution": "Some of these results are doubtful; see the notes after them.", "structure": {"cell": {"a": 6.349, "b": 6.376, "c": 6.72, "alpha": 117.79, "beta": 91.53, "gamma": 116.81}, "sites": [["Ag", "2i", 0.325, 0.6614, 0.9903], ["Cr", "1a", 0, 0, 0], ["Cl", "2i", 0.106, 0.8832, 0.2541], ["Cl", "2i", 0.2086, 0.8282, 0.7497], ["Cl", "2i", 0.3689, 0.4486, 0.2265]], "relaxed_in": "r²SCAN+U+rVV10 (U = 1 eV on Cr)", "starting_structure": "a calculated one, made by putting other elements into a structure from the Materials Project or the Crystallography Open Database and relaxing it with the learned potential PET-OMat"}, "values": {"plasma_frequency_eV": 0.41, "rms_fermi_velocity_1e5_m_per_s": 0.93, "resistivity_times_mean_free_path_1e-16_ohm_m2": 312, "lowest_plasma_frequency_eV": 0.16, "highest_plasma_frequency_eV": 0.63, "resistivity_times_mean_free_path_along_best_axis_1e-16_ohm_m2": 145, "resistivity_times_mean_free_path_along_worst_axis_1e-16_ohm_m2": null}, "ground_state": {"method": "r²SCAN+U+rVV10", "program": "dft", "energy_above_hull_meV_per_atom": 34, "magnetic_order": "antiferromagnetic", "kind_of_order_is_decided_in_this_method": false}, "notes_on_the_results": {"notes": ["The plasma frequency is 0.63 eV at 9° from [1−11], 0.27 at 15° from [10−1] and 0.16 at 23° from the normal to the ac plane, with a root mean square of 0.41. On their own k-mesh, these sums have 0.17 states per eV and atom at the Fermi level.", "The resistivity times λ is 145 × 10⁻¹⁶ Ω m² at 6° from [1−11], 529 at 10° from [10−1] and 1200 at 22° from the normal to the ac plane, with a harmonic mean of 312. A product of over 999 isn't given as a value, since it is only rough, and the k-mesh's noise can make it far too low.", "A plasma frequency under 0.2 eV may be mostly the k-mesh's noise.", "In this method it has few carriers, whose number rests on a slight overlap of the bands, so these figures are only rough.", "The remaining notes are on the crystal's structure and ground state.", "The crystal's relaxation began in space group R-3 with 9 atoms in the primitive cell, and didn't keep that symmetry.", "The magnetic order is undecided, since the lowest states are too close to rank with confidence.", "Against the structure on which the magnetic orders were first compared, the lowest one's relaxation strains the crystal by up to 4.2% and shifts atoms by up to 0.11 Å.", "The crystal comes out as a metal with its U, which suits insulators: a U favours moments, and an order of charges or orbitals that would open a gap can be missed."]}, "run_times": {"this_property": ["r²SCAN+U+rVV10 single point with band energies, 14 runs (18 atoms, 256 k-points, spin-polarised): from 59 s (bands at 99 k-points) to 2.2 min (bands at 263 k-points) on 16 vCPUs, summing to 22 min.", "BoltzTraP2, band interpolation and Boltzmann transport, 4 runs (18 atoms, 10 bands): from 3 s (99 irreducible k-points) to 26 s (2,091 irreducible k-points) on 4 vCPUs (Intel Xeon), summing to 36 s.", "Together these used 6.0 vCPU-hours."]}}